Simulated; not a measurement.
{"formula": "LiInSe2", "space_group": "I-42d", "property": "Seebeck coefficient against doping and temperature", "of": {"carriers": "electrons"}, "method": {"name": "Boltzmann equation at a constant relaxation time, on r²SCAN's bands with spin–orbit coupling and without rVV10", "program": "The DFT code and BoltzTraP2 26.3.1", "known_error": "In our only tests with gaps over 1 eV in r²SCAN, on three oxides and TiCoSb, whose gaps reach 2.2 eV, it fell short of all 14 measured coefficients, typically by a third."}, "notes": ["BoltzTraP2 interpolated the bands from 84 k-points that symmetry leaves distinct, and misses further points near the edges by about 1 meV.", "Each mass is that of one parabolic band with as many electrons and the same conductivity or Seebeck coefficient.", "The values without an axis are for grains of all orientations side by side.", "While one sign of carrier conducts, the coefficient depends on how the relaxation time changes with energy, and not on its length. The second set of values has scattering in proportion to the density of states, which in doped crystals missed measurements by more, nearly always falling short, and sometimes had the wrong sign.", "The highest power factor is sought among the dopings of 10¹⁷ to 10²¹ per cm³ that give the coefficient the carriers' own sign, and leave the Fermi level within 0.5 eV of the gap.", "Doping only moves the Fermi level in the static crystal's bands, which is crude at 10²¹ per cm³. Phonon drag and polarons are left out, and whether the crystal can be so doped or so heated isn't calculated.", "The remaining notes are on the crystal's structure and ground state.", "The gap in r²SCAN+rVV10 is typically 20 to 30% too narrow, by our tests."], "caution": "Some of these results are doubtful; see the notes after them.", "values": {"net_doping_per_cm3": [1e+18, 1e+19, 1e+20, 1e+21], "seebeck_coefficient_microvolt_per_K": {"300 K": [-317, -139, -39, null], "600 K": [-410, -220, -77, null], "900 K": [-467, -274, -112, null]}, "seebeck_coefficient_with_scattering_by_density_of_states_microvolt_per_K": {"300 K": [-264, -97, -13, null], "600 K": [-352, -164, -30, null], "900 K": [-404, -211, -51, null]}, "seebeck_coefficient_by_axis_microvolt_per_K": {"a": {"300 K": [-317, -140, -39, null], "600 K": [-410, -220, -78, null], "900 K": [-468, -274, -114, null]}, "c": {"300 K": [-316, -139, -38, null], "600 K": [-408, -218, -75, null], "900 K": [-465, -271, -109, null]}}, "conductivity_over_relaxation_time_1e18_per_ohm_m_s": {"300 K": [0.11, 1.0, 7.9, null], "600 K": [0.096, 0.94, 7.6, null], "900 K": [0.087, 0.85, 7.1, null]}, "conductivity_over_relaxation_time_by_axis_1e18_per_ohm_m_s": {"a": {"300 K": [0.11, 1.0, 8.2, null], "600 K": [0.099, 0.97, 7.9, null], "900 K": [0.09, 0.88, 7.4, null]}, "c": {"300 K": [0.1, 0.95, 7.3, null], "600 K": [0.09, 0.87, 6.9, null], "900 K": [0.081, 0.79, 6.5, null]}}, "fermi_level_above_the_conduction_band_bottom_eV": {"300 K": [-0.03, 0.05, 0.26, null], "600 K": [-0.12, 0.02, 0.25, null], "900 K": [-0.23, -0.04, 0.23, null]}, "conductivity_mass_in_electron_masses": {"300 K": [0.27, 0.28, 0.36, null], "600 K": [0.29, 0.3, 0.37, null], "900 K": [0.32, 0.33, 0.4, null]}, "seebeck_mass_in_electron_masses": {"300 K": [0.25, 0.26, 0.28, null], "600 K": [0.26, 0.26, 0.29, null], "900 K": [0.27, 0.27, 0.3, null]}, "highest_power_factor_over_relaxation_time_1e10_W_per_m_K2_s": {"300 K": 2.0, "600 K": 5.3, "900 K": 9.2}, "doping_at_that_power_factor_per_cm3": {"300 K": 1e+19, "600 K": 3e+19, "900 K": 6e+19}, "seebeck_coefficient_at_that_power_factor_microvolt_per_K": {"300 K": -134, "600 K": -138, "900 K": -141}, "gap_of_these_bands_eV": 2.05}, "structure": {"cell": {"a": 5.948, "c": 11.687}, "sites": [["Li", "4a", 0, 0, 0], ["In", "4b", 0, 0, 0.5], ["Se", "8d", 0.241, 0.25, 0.125]], "relaxed_in": "r²SCAN+rVV10", "starting_structure": "a calculated one from the Materials Project"}, "ground_state": {"method": "r²SCAN+rVV10", "program": "dft", "energy_above_hull_meV_per_atom": 0, "magnetic_order": "none"}, "notes_on_the_results": {"notes": ["The bands have a gap of 2.05 eV, against a gap of 2.16 eV without spin–orbit coupling.", "Within 0.3 eV of their bottom, the conduction bands have minima at Γ (one valley).", "A null Seebeck coefficient at one doping is where the Fermi level would lie over 0.5 eV beyond the gap, which wasn't calculated."]}, "run_times": {"this_property": ["r²SCAN single point, 2 runs (8 atoms): 6 s (75 k-points) and 12 s (200 k-points) on 4 vCPUs.", "r²SCAN single point with band energies, 2 runs (8 atoms, 75 k-points): 8 s (bands at 3 k-points) and 16 s (bands at 49 k-points) on 4 vCPUs (AMD EPYC).", "r²SCAN+SOC single point with band energies, 3 runs (8 atoms, 75 k-points): from 8 s (bands at 27 k-points) to 17 s (bands at 56 k-points) on 16 vCPUs (Intel Xeon), summing to 34 s.", "BoltzTraP2, band interpolation and Boltzmann transport (8 atoms, 14 bands, 84 irreducible k-points): 7 s on 4 vCPUs (Intel Xeon).", "BoltzTraP2, band interpolation and search for valleys (8 atoms, 14 bands, 84 irreducible k-points): 3 s on 4 vCPUs (Intel Xeon).", "Together these used 13 vCPU-minutes."]}}